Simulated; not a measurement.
{"formula": "Mn(AsF6)2", "space_group": "P-1", "property": "refractive index and optical absorption", "method": {"name": "r²SCAN+U+rVV10 by independent particles, moved to HSE06's gap, without excitons, local fields, phonons or spin–orbit coupling", "program": "dft", "known_error": "We have no test on magnets, and in our tests on 54 other crystals with direct gaps over 1.2 eV, it missed the refractive index measured below the gap by 3% on average."}, "notes": ["In a magnet one shift for all transitions is crude, and those within an ion's own shell, which colour many such crystals, are missing. Local fields would lower the index and the absorption most for light polarised perpendicular to its layers. In our tests on four layered semiconductors, that index less the one within the layers was 0.2 to 0.6 too high, so a large birefringence may be half the real one, and a small one many times too small or of the wrong sign.", "The onsets share the error of HSE06's gap. We have no test on such salts of divalent manganese, and in our tests on ten ionic halides without moments, to which it gave 4 to 6 eV, HSE06 was 1.1 to 2.6 eV narrower than the measured band gap.", "The remaining notes are on the crystal's structure and ground state.", "In our tests on five chlorides and bromides, the gap in r²SCAN with a U was up to 1.5 eV too narrow. We have tested no fluoride, whose gap may be several eV too narrow.", "r²SCAN+U+rVV10 can choose the wrong magnetic order, or give one to a crystal that really has none."], "values": {"refractive_index_at_long_wavelengths": 1.47, "electronic_permittivity": 2.17, "refractive_index_at_589_nm": 1.48, "birefringence_at_long_wavelengths": 0.005, "birefringence_at_589_nm": 0.005, "abbe_number": 76, "onset_of_direct_absorption_at_1_per_μm_eV": 5.93, "onset_above_band_gap_eV": 0.5, "onset_of_direct_absorption_at_10_per_μm_eV": 6.32, "direct_absorption_at_589_nm_per_μm": 0, "efficiency_of_an_ideal_solar_cell_0.5_μm_thick_by_direct_absorption_percent": 0.0}, "structure": {"cell": {"a": 4.878, "b": 5.328, "c": 8.355, "alpha": 74.46, "beta": 90.01, "gamma": 62.47}, "sites": [["Mn", "1a", 0, 0, 0], ["As", "2i", 0.2532, 0.5111, 0.7355], ["F", "2i", -0.0179, 0.7287, 0.5638], ["F", "2i", -0.0009, 0.7194, 0.8615], ["F", "2i", 0.0724, 0.2804, 0.7907], ["F", "2i", 0.4289, 0.7271, 0.714], ["F", "2i", 0.4888, 0.7264, 0.3593], ["F", "2i", 0.4906, 0.7249, 0.067]], "relaxed_in": "r²SCAN+U+rVV10 (U = 1.7 eV on Mn)", "starting_structure": "a guess, made by putting other elements into another crystal's structure, and relaxing or resizing it with learned potentials"}, "ground_state": {"method": "r²SCAN+U+rVV10", "program": "dft", "energy_above_hull_meV_per_atom": 0, "magnetic_order": "antiferromagnetic"}, "notes_on_the_results": {"notes": ["Every transition is moved up by 1.24 eV, which makes the least direct gap 5.43 eV, as in HSE06. That is also its band gap.", "The transition across r²SCAN+U+rVV10's least direct gap is forbidden or nearly so: its Kane energy 2|p|²/m is under 0.01 eV. The first transition at that point whose mean Kane energy is 1 eV or more lies 2.22 eV higher.", "Direct absorption that is under 1 per μm, but can still matter in a thick piece, begins at the least direct gap of 5.43 eV.", "Some polarisation reaches 1 per μm at 5.82 eV, and at 6.10 eV all of them do, a spread of 0.27 eV. The first polarisation lies at 63° from b and the last at 32° from c, 85° apart.", "Up to 12 eV, the mean ε₂, smoothed by 0.1 eV, has peaks of 0.71 at 6.5 eV, 1.1 at 9.0 eV and 0.61 at 11.4 eV."]}, "run_times": {"this_property": ["HSE06 single point with band energies (30 atoms, 18 k-points, bands at 7 k-points, spin-polarised): 59 s on 16 vCPUs (AMD EPYC).", "r²SCAN+U+rVV10 single point with independent-particle optics (30 atoms, 128 k-points, 222 bands, k·p interpolation between the k-points, spin-polarised): 2.6 min on 16 vCPUs (AMD EPYC).", "r²SCAN+U+rVV10 single point with independent-particle optics (30 atoms, 128 k-points, 1 k-point for the optics, 60 empty bands, spin-polarised): 73 s on 16 vCPUs (AMD EPYC).", "Together these used 77 vCPU-minutes."]}}